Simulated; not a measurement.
{"film": "amorphous Si₄O₅N₂", "guest": "La", "method": "Plane-wave PAW DFT in our DFT code, at Γ, in fixed periodic cells with one added atom of the guest. Many starts were proposed by a learned potential, and r²SCAN found every structure here, with a cutoff of 330 eV, coarse grids and a held total spin. Energies are single points at those structures, with a free spin and the program's search for lower electronic states, in r²SCAN, r²SCAN+rVV10 and PBEsol at 570 eV, and in HSE06 and DD-PBE0 at 510 eV. (The cutoffs are smooth, and the program's warnings quote their upper ends, 10% higher.) Another method may prefer another site, spin or path than r²SCAN's. DD-PBE0 is PBE0 with 1/ε∞ of exact exchange, here 0.39. A full shell with a wide gap was tested for a magnetic state only in r²SCAN. There is no spin–orbit coupling, and no thermal or zero-point term. A cell's highest filled and lowest empty Kohn–Sham levels are given where they lie at the guest, shifted for its images, which can put them outside the gap.", "cells": "The film is modelled by 6 periodic cells, with no surface, which were chosen from 32 for a low energy, a wide gap and few dangling bonds. First learned NEP potentials quenched them from the melt at a median rate of about 4 K/ps and a chosen density, with springs against gas molecules, and the learned PET-MAD-S 1.6 annealed those. r²SCAN, in an earlier build of our DFT code, then aged each by keeping whichever of over 100 local disturbances lowered it, and r²SCAN+rVV10 relaxed it to zero stress. This record uses 2 of them.", "check_against_measurements": "We found no measured energy of solution or charge level to check these against. Ten ions' bonds in silica, two silicate glasses and As₂Se₃ were a mean of 3.7% from those in X-ray absorption, and mostly too long, which missed our mark of 3%. The measured ions have compensating charges nearby, which these lack, and six are in a glass of another composition.", "known_errors": "Cells scatter by a median 0.14 eV, and in 10 trials another seed's first search moved the stablest energy by a mean of 0.15 eV (each about 6% of a typical one), and at worst by 0.65 eV. In cells four times as large, 9 energies at charge +1 moved by a mean of 0.02 eV (about 1%), 16 at +2 by 0.10 eV (2%), and 10 at higher charges by 0.25 eV (5%), and at worst by 0.53 eV. About a tenth of charged sites have a potential that is centred away from the guest, and can be further off. VASP's r²SCAN, at the same structures, differed from 21 energies of solution by a mean of 0.04 eV (1.5%). A search twice as hard found a site over 0.1 eV lower for 16 of 81 charges, and ended that much higher for 3. Real films have rarer and deeper sites, and other defects, than a few small cells do, and their density may differ.", "film_alone": {"atoms_in_a_cell": {"N": 20, "O": 50, "Si": 40}, "density_g_per_cm3": 2.5, "r²SCAN_permittivity_at_Γ_as_a_median_of_three_cells": {"static": 4.71, "optical": 2.55}, "gap_at_Γ_eV": {"r²SCAN": 4.7, "r²SCAN+rVV10": 4.6, "PBEsol": 4.09, "HSE06": 5.65, "DD-PBE0": 7.7}}, "definitions": "An energy of solution is that of moving one atom from its own crystal (fcc La, relaxed in each semilocal method on a dense mesh), or from the vacuum, to the lowest site found in a cell. Any electrons go to or from the middle of that method's gap. A real contact sets another Fermi level, and each eV higher adds the charge × 1 eV, so a negative energy needn't mean that the metal dissolves. A charge is the whole cell's, and needn't be the guest's oxidation state. Its images are corrected by Kumagai and Oba's scheme. Charges from 0 to +3 were tried. A learned potential relaxed over 100 starts in a cell, in its voids and its bonds, and at each charge r²SCAN relaxed the lowest few and some others. In cell 1 r²SCAN also started from low sites found there for Y. The guest replaces no atom, so a slow reaction with the film could end lower. A charge has values only if r²SCAN leaves no loose electron, hole or spin in the film in at least half of the cells, though the film's own bonds may take up or give a pair of electrons. A level under 0 or over the gap lies in a band. Two of the film's atoms count as bonded up to 0.33 Å over their covalent radii's sum, unless both are Si, Ge, B or P and they share two or more N, O or C neighbours. A bond is listed as broken or made only if their distance also changes by over 0.5 Å, and a metal's contacts with metals, Si or Ge aren't listed.", "stablest_charge_at_mid-gap": {"r²SCAN": "+1", "r²SCAN+rVV10": "+1", "PBEsol": "+1", "HSE06": "+1", "DD-PBE0": "+1"}, "its_mean_energy_of_solution_eV": {"from_its_crystal": {"r²SCAN": -2.86, "r²SCAN+rVV10": -3.1, "PBEsol": -2.46}, "from_the_free_atom": {"r²SCAN": -6.79, "r²SCAN+rVV10": -7.32, "PBEsol": -7.21, "HSE06": -6.63, "DD-PBE0": -6.78}}, "references'_moments_μB": {"the_free_atom": {"r²SCAN": 3.0, "r²SCAN+rVV10": 3.0, "PBEsol": 1.0, "HSE06": 1.0, "DD-PBE0": 3.0}}, "mean_charge_levels_over_the_valence_edge_eV": {"r²SCAN": {"+3/+1": 0.9, "+1/0": 3.26}, "r²SCAN+rVV10": {"+3/+1": 0.9, "+1/0": 3.22}, "PBEsol": {"+3/+1": 0.74, "+1/0": 3.0}, "HSE06": {"+3/+1": 1.59, "+1/0": 4.0}, "DD-PBE0": {"+3/+1": 2.74, "+1/0": 5.18}}, "methods_agree_on": {"the_stablest_charge": true, "the_sign_from_its_crystal": true, "the_sign_from_the_free_atom": true}, "by_charge": {"0": {"mean_from_its_crystal_eV": {"r²SCAN+rVV10": -2.19, "PBEsol": -1.51}, "mean_from_the_free_atom_eV": {"r²SCAN": -5.88, "r²SCAN+rVV10": -6.4, "PBEsol": -6.26, "HSE06": -5.45, "DD-PBE0": -5.45}, "r²SCAN_lowest_sites": {"cell 1": {"from_its_crystal_eV": -1.57, "film's_bonds_changed": {"broken": {"Si–N": 2, "Si–O": 1}, "made": {"Si–N": 1, "Si–O": 1}}, "neighbours_Å": "N 2.29, O 2.66, O 2.71, N 2.79, O 2.82, N 3.09", "cell's_moment_μB": 1.0, "guest's_Hirshfeld_moment_μB": 0.7, "highest_filled_level": {"over_the_film's_valence_edge_eV": 3.52, "share_on_the_guest": 0.62}, "lowest_empty_level": {"over_the_film's_valence_edge_eV": 4.41, "share_on_the_guest": 0.92}, "atoms_within_3.6_Å_of_the_guest_xyz": "N -1.72 -1.39 0.59; O -1.22 0.51 2.31; O 1.45 -1.36 -1.84; N 2.66 0.68 -0.50; O 1.16 2.41 0.89; N -1.16 -1.15 -2.62; Si -2.02 -0.97 2.23; Si 2.65 -0.20 -2.04; Si 2.49 2.35 -0.07; Si 0.32 -2.07 -2.85"}, "cell 2": {"film's_bonds_changed": {"broken": {"Si–N": 2, "Si–O": 2}, "made": {"Si–N": 1, "Si–O": 1, "Si–Si": 1}}, "neighbours_Å": "O 2.27, N 2.40, O 2.56, O 2.70, O 2.78, O 2.92, N 3.12, O 3.13", "cell's_moment_μB": 1.0, "guest's_Hirshfeld_moment_μB": 0.15, "lowest_empty_level": {"over_the_film's_valence_edge_eV": 3.76, "share_on_the_guest": 0.33}, "atoms_within_3.6_Å_of_the_guest_xyz": "O 1.24 1.88 0.27; N -2.32 0.53 -0.33; O 1.83 -0.95 1.52; O 1.47 -2.18 -0.58; O 0.57 0.99 2.54; O -0.83 1.79 -2.16; Si 0.82 2.45 1.71; N -0.38 -1.71 -2.58; O -1.62 -2.58 0.71; Si -2.37 1.74 -1.51; Si 1.25 -2.18 -2.21; Si 1.82 0.01 2.86; Si 2.64 -2.05 0.61; O -0.68 3.06 1.51; Si -3.44 -0.75 -0.27; Si -0.65 -2.72 2.17; O 2.23 -0.96 -2.63"}}}, "+1": {"mean_from_its_crystal_eV": {"r²SCAN": -2.86, "r²SCAN+rVV10": -3.1, "PBEsol": -2.46}, "mean_from_the_free_atom_eV": {"r²SCAN": -6.79, "r²SCAN+rVV10": -7.32, "PBEsol": -7.21, "HSE06": -6.63, "DD-PBE0": -6.78}, "r²SCAN_lowest_sites": {"cell 1": {"from_its_crystal_eV": -2.65, "charge_correction_in_that_eV": 0.46, "film's_bonds_changed": {"broken": {"Si–N": 2, "Si–O": 2}, "made": {"Si–N": 1, "Si–O": 1, "Si–Si": 1}}, "neighbours_Å": "O 2.16, N 2.38, O 2.53, O 2.76, O 2.77, O 3.29", "cell's_moment_μB": 0, "lowest_empty_level": {"over_the_film's_valence_edge_eV": 3.43, "share_on_the_guest": 0.93}, "atoms_within_3.6_Å_of_the_guest_xyz": "O -1.06 -1.60 0.99; N -1.86 1.21 -0.88; O -0.31 0.12 -2.51; O 0.47 -2.12 -1.71; O 0.66 2.68 -0.15; O 0.04 -0.62 3.04; Si -1.76 0.96 -2.53; Si -1.22 -1.58 2.59; O 2.76 1.56 0.87; Si 0.05 -1.36 -3.09; O 1.23 1.62 2.88"}, "cell 2": {"from_its_crystal_eV": -3.07, "charge_correction_in_that_eV": 0.4, "film's_bonds_changed": {"broken": {"Si–N": 2, "Si–O": 2}, "made": {"Si–N": 1, "Si–O": 1, "Si–Si": 1}}, "neighbours_Å": "O 2.20, N 2.43, O 2.62, O 2.69, O 2.81, O 2.93, N 3.07, N 3.27, O 3.28", "cell's_moment_μB": 0, "lowest_empty_level": {"over_the_film's_valence_edge_eV": 3.16, "share_on_the_guest": 0.94}}}}, "+2": {"mean_from_its_crystal_eV": {"r²SCAN": -1.15, "r²SCAN+rVV10": -1.46, "PBEsol": -0.74}, "mean_from_the_free_atom_eV": {"r²SCAN": -5.08, "r²SCAN+rVV10": -5.67, "PBEsol": -5.49, "HSE06": -5.05, "DD-PBE0": -5.34}, "r²SCAN_lowest_sites": {"cell 1": {"from_its_crystal_eV": -0.92, "charge_correction_in_that_eV": 1.54, "film's_bonds_changed": {"broken": {"Si–N": 2}, "made": {"Si–O": 1}}, "guest's_Bader_charge_e": 2.18, "cell's_moment_μB": 1.0, "guest's_Hirshfeld_moment_μB": 0.01, "lowest_empty_level": {"over_the_film's_valence_edge_eV": 2.46, "share_on_the_guest": 0.57}, "atoms_within_3.6_Å_of_the_guest_xyz": "N -1.27 -1.47 1.24; N -0.84 -1.15 -1.84; O -0.57 0.33 2.87; O 2.06 -1.64 -1.34; N -1.68 1.52 -2.03; O 1.73 2.15 1.35; Si -1.35 0.02 -2.93; N 3.23 0.41 0.00; Si -1.28 -1.15 2.92; O 0.76 2.71 -2.04; O -3.19 1.63 0.10; Si -2.46 -2.53 0.65"}, "cell 2": {"from_its_crystal_eV": -1.39, "charge_correction_in_that_eV": 1.45, "film's_bonds_changed": {"broken": {"Si–N": 1}}, "neighbours_Å": "N 2.31, O 2.55, O 2.64, O 2.65, O 2.72, O 2.76, N 3.03, N 3.10, O 3.25", "guest's_Bader_charge_e": 2.2, "cell's_moment_μB": 1.0, "guest's_Hirshfeld_moment_μB": 0.01, "highest_filled_level": {"over_the_film's_valence_edge_eV": -1.14, "share_on_the_guest": 0.01}, "lowest_empty_level": {"over_the_film's_valence_edge_eV": 1.58, "share_on_the_guest": 0.18}, "atoms_within_3.6_Å_of_the_guest_xyz": "N -2.27 0.45 -0.11; O 1.04 2.31 0.27; O 1.42 -2.20 -0.35; O 1.68 -1.08 1.74; O 0.71 1.05 2.41; O -0.93 1.76 -1.92; N -0.33 -1.87 -2.36; N 1.60 1.53 -2.17; Si -2.46 1.71 -1.24; O -1.39 -2.67 1.24; Si 1.31 -2.40 -1.98; Si 1.15 2.59 1.92; Si 2.59 -2.12 0.83; Si 1.82 -0.01 2.98; Si -3.44 -0.80 0.00; Si 0.19 1.63 -3.13; Si 1.79 2.90 -1.10; O 2.30 -1.20 -2.47"}}}, "+3": {"mean_from_its_crystal_eV": {"r²SCAN": 0.04, "r²SCAN+rVV10": -0.31, "PBEsol": 0.14}, "mean_from_the_free_atom_eV": {"r²SCAN": -3.89, "r²SCAN+rVV10": -4.52, "PBEsol": -4.6, "HSE06": -4.16, "DD-PBE0": -4.56}, "r²SCAN_lowest_sites": {"cell 1": {"from_its_crystal_eV": -0.55, "charge_correction_in_that_eV": 3.12, "film's_bonds_changed": {"broken": {"Si–N": 1}, "made": {"Si–O": 1}}, "neighbours_Å": "N 2.27, O 2.62, N 2.73, O 2.90, O 2.92, N 2.99", "guest's_Bader_charge_e": 2.24, "cell's_moment_μB": 0, "lowest_empty_level": {"over_the_film's_valence_edge_eV": 1.02, "share_on_the_guest": 0.97}, "atoms_within_3.6_Å_of_the_guest_xyz": "N -0.99 -1.81 0.94; O -0.24 -0.10 2.60; N -1.20 0.93 -2.27; O 2.11 1.69 1.06; O -2.71 1.10 -0.17; N -0.12 -1.84 -2.36; Si -0.94 -1.61 2.66; Si -0.83 -0.54 -3.26; O 1.18 2.24 -2.29"}, "cell 2": {"from_its_crystal_eV": 0.63, "charge_correction_in_that_eV": 3.2, "film's_bonds_changed": "none", "neighbours_Å": "O 2.45, O 2.45, O 2.55, N 2.65, O 2.74, N 2.77, O 2.92, O 3.23, O 3.32", "guest's_Bader_charge_e": 2.28, "cell's_moment_μB": 0, "lowest_empty_level": {"over_the_film's_valence_edge_eV": 0.38, "share_on_the_guest": 0.95}, "atoms_within_3.6_Å_of_the_guest_xyz": "O -2.36 -0.65 0.12; O -0.60 0.91 -2.20; O -1.21 -0.15 2.24; N -1.04 -1.53 -1.90; O 1.63 -1.70 1.40; N 2.75 0.29 -0.25; O -0.93 2.74 -0.41; O 1.82 -0.41 -2.63; Si 2.97 -0.76 1.14; O 1.96 2.37 1.24; Si -2.74 -0.68 1.75; Si -2.65 -1.64 -1.19; Si -1.22 2.42 -2.03; Si -1.03 -0.36 -3.23; O 0.44 1.60 3.10; Si 2.85 2.06 -0.08"}}}}, "doubts": ["Some of these results are doubtful; see the notes after them."], "notes_on_the_results": {"doubts": ["At charge 0 in cell 2, in HSE06 and DD-PBE0, much of the spin lies in the film, away from the guest.", "At charge +2 in cell 1, in r²SCAN, r²SCAN+rVV10, PBEsol, HSE06 and DD-PBE0, much of the spin lies in the film, away from the guest."]}, "run_times": ["the guest's starting places, by geometry alone, 2 runs: 16 to 17 s each on 4 vCPUs (Intel Xeon).", "relaxations with a learned potential, and not DFT, 16 runs (111 atoms): 6 to 32 s each on one shared H100.", "relaxations at each charge, in r²SCAN at the searches' cutoff, in our DFT code, 2 runs (111 atoms): 1,096 to 2,137 s each on 16 vCPUs (AMD EPYC, AMD EPYC 9755).", "relaxations at each charge, in r²SCAN at the searches' cutoff, in our DFT code, 6 runs (111 atoms): 30 to 446 s each on 4 vCPUs (AMD EPYC, AMD EPYC 9755, Intel Xeon).", "relaxations of the film with the guest taken out, in r²SCAN at the searches' cutoff, in our DFT code, 3 runs (110 atoms): 198 to 824 s each on 4 vCPUs (AMD EPYC 9755, AMD EPYC 9845).", "single points in r²SCAN, with the search for lower states, in our DFT code, 3 runs (110 atoms): 91 to 484 s each on 8 vCPUs (AMD EPYC 9755, Intel Xeon 6975P-C).", "single points in r²SCAN, then r²SCAN+rVV10, then PBEsol, with the search for lower states, in our DFT code, 10 runs (110 to 111 atoms): 59 to 434 s each on 8 vCPUs (AMD EPYC, AMD EPYC 9755, Intel Xeon, Intel Xeon 6975P-C).", "single points in HSE06, then DD-PBE0, with the search for lower states, in our DFT code, 2 runs (110 atoms): 13 s each on one H200.", "single points in HSE06, then DD-PBE0, with the search for lower states, in our DFT code, 8 runs (111 atoms): 15 to 42 s each on one H100.", "the free atom in r²SCAN, in our DFT code (1 atoms): 119 s on 8 vCPUs (AMD EPYC).", "the free atom in r²SCAN+rVV10, in our DFT code (1 atoms): 150 s on 8 vCPUs (AMD EPYC).", "the free atom in PBEsol, in our DFT code (1 atoms): 238 s on 8 vCPUs (AMD EPYC).", "the free atom in HSE06, in our DFT code (1 atoms): 66 s on 8 vCPUs (AMD EPYC).", "the free atom in DD-PBE0, in our DFT code (1 atoms): 709 s on 8 vCPUs (Intel Xeon).", "the guest's own crystal, relaxed in r²SCAN, in our DFT code (1 atoms): 37 s on 8 vCPUs (AMD EPYC).", "the guest's own crystal, relaxed in r²SCAN+rVV10, in our DFT code (1 atoms): 22 s on 8 vCPUs (AMD EPYC).", "the guest's own crystal, relaxed in PBEsol, in our DFT code (1 atoms): 11 s on 8 vCPUs (AMD EPYC)."]}